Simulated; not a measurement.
{"formula": "KCu3Se2", "space_group": "C2/m", "property": "elastic stiffness", "method": {"name": "r²SCAN, from the stresses under strains of about 1% with the atoms relaxed, at 0 K", "program": "dft", "known_error": "In our tests of r²SCAN on semiconductors and insulators without moments, the bulk modulus was typically 6% from the measured one (167 crystals), and the shear modulus 4%, mostly too high (57). The strained cells have tetrahedra with Blöchl's correction."}, "notes": ["The constants are the independent ones, in Voigt's notation, with x along a and y in the plane of a and b.", "The first three moduli are a polycrystal's, as Hill's means of Reuss's and Voigt's bounds, and they give the sound speeds and the Debye temperature. The hydrostatic bulk modulus is a single crystal's, in the limit of zero pressure. The minimum conductivity is Cahill's estimate of what vibrations alone would carry in the same solid fully disordered, at high temperature, and isn't the crystal's.", "An elastically stable crystal can still have unstable vibrations.", "The remaining notes are on the crystal's structure and ground state.", "r²SCAN puts Cu's and Ag's filled d levels too high, so such a compound's gap is typically 0.6 to 1.1 eV too narrow, and can close."], "caution": "Some of these results are doubtful; see the notes after them.", "structure": {"cell": {"a": 15.172, "b": 3.995, "c": 8.4, "beta": 112.23}, "sites": [["K", "4i", 0.1356, 0, 0.0477], ["Cu", "4i", 0.0603, 0, 0.4135], ["Cu", "4i", 0.3106, 0, 0.5527], ["Cu", "4i", 0.4143, 0, 0.3775], ["Se", "4i", 0.1976, 0, 0.6878], ["Se", "4i", 0.4777, 0, 0.7663]], "relaxed_in": "r²SCAN", "starting_structure": "a calculated one from the Open Quantum Materials Database"}, "values": {"bulk_modulus_GPa": 43.4, "shear_modulus_GPa": 16.3, "young_modulus_GPa": 43.4, "poisson_ratio": 0.33, "elastically_stable": true, "elastic_constants_GPa": {"C11": 92.8, "C12": 20.8, "C13": 28.4, "C22": 92.9, "C23": 27.4, "C33": 58.5, "C44": 14.6, "C55": 18.1, "C66": 11.7, "C15": -6.6, "C25": 3.5, "C35": 3.8, "C46": 8.3}, "density_g_per_cm3": 5.46, "hydrostatic_bulk_modulus_GPa": 42.7, "bulk_modulus_bounds_GPa": [42.7, 44.2], "shear_modulus_bounds_GPa": [12.5, 20.1], "universal_anisotropy_index": 3.1, "bulk_over_shear_modulus": 2.67, "young_moduli_along_x_y_z_GPa": [74.2, 79.0, 43.6], "linear_compressibilities_along_x_y_z_per_TPa": [5.77, 6.13, 11.5], "longitudinal_sound_speed_km_per_s": 3.45, "transverse_sound_speed_km_per_s": 1.72, "mean_sound_speed_km_per_s": 1.94, "debye_temperature_K": 214, "minimum_lattice_thermal_conductivity_W_per_m_K": 0.53}, "ground_state": {"method": "r²SCAN", "program": "dft", "energy_above_hull_meV_per_atom": 23, "magnetic_order": "none"}, "notes_on_the_results": {"notes": ["The crystal is so anisotropic that its polycrystal's shear modulus, and what follows from that, is only a rough guide.", "The remaining notes are on the crystal's structure and ground state.", "Learned potentials relaxed some other structures of this formula and put them higher, and DFT didn't calculate them, so one may still be lower."]}, "run_times": {"this_property": ["r²SCAN relaxation in a fixed cell for the elastic constants, 9 runs (12 atoms, 1,575 k-points): from 60 s to 2.1 min (both of those: 4 steps) on 16 vCPUs, summing to 13 min.", "r²SCAN single point for the elastic constants (12 atoms, 1,575 k-points): 43 s on 16 vCPUs (AMD EPYC).", "Together these used 3.7 vCPU-hours."]}}